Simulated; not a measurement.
{"conductor": "NiSi (MnP type)", "space_group": "Pnma", "boundary": "(101) twin boundary", "disorientation_deg": 85, "guest": "Cu in place of Si", "series": ["The resistance that guests add to the (101) twin boundary of NiSi (MnP type)", "The resistance that Cu adds to conductors' grain boundaries"], "method": "Landauer transmission at zero bias between two semi-infinite perfect crystals, from plane-wave PAW DFT in our DFT code, in r²SCAN, PBEsol and LAK (the meta-GGA of Lebeda, Aschebrock and Kümmel), all on one structure. The junction's potential comes from a slab of 212 atoms, with about 15 Å or more of each crystal, k-points that span 38 Å or more, a Gaussian smearing of 0.1 eV and no search for lower electronic states. Each crystal's potential comes from a bulk run of its own. The plane waves fade out smoothly around 480 eV in r²SCAN, 360 eV in PBEsol and 570 eV in LAK. The conductance per area, G, is averaged over the electrons' energies at 300 K, with the atoms at rest, and is summed over 511 inequivalent k-points in r²SCAN, which the program refined. With G₁ and G₂ the perfect crystals' ballistic conductances, the specific resistance is 1/G − (1/G₁ + 1/G₂)/2, a formula that takes the arriving electrons' directions to be randomised. 1 fΩ m² is 10⁻¹⁵ Ω m². Those sizes and methods are of the cell with 1.98 guests per nm². The clean boundary has the same cutoffs, in its own repeat.", "structure_found_by": "The clean boundary is flat, ordered and at 0 K. 978 trials on interatomic potentials, ranked by the learned potential PET-MAD, proposed its forms, at the crystal's own composition. r²SCAN relaxed the best in a periodic bicrystal, whose boundaries are about 13 Å apart, and this is the lowest that ended soundly, or the simplest that ties with it. It was then set between two perfect crystals at r²SCAN's lattice, which were held at the offset of that bicrystal's grains, and r²SCAN relaxed the 20 Å between them again, in a slab with about 7 Å or more of each. At 0.99 guests per nm², a learned potential proposed the guest's sites, r²SCAN relaxed 8 of them, and the lowest sound one was taken. Each denser cell starts from that site in a smaller repeat, with no new search, so it needn't be the lowest form at its coverage, and whether it would form wasn't calculated. Every cell was relaxed as a bicrystal with guests at one of its two boundaries, whose grains could part and slide, and then between perfect crystals as the clean one was. The guests are an ordered array, and not a random one. The dilute guest had no moment over 0.1 μB, so no cell has spin.", "tests": "On 15 ordered grain boundaries in 11 conductors, 25 Å of each crystal in the slab changed the resistance by at most 0.5%. Relaxing a region about 10 Å thicker around each of those boundaries changed its resistance by at most 2%. As a second code, SIESTA with TBtrans repeated 200 of our smaller ordered boundaries in PBEsol, on the same structures and by the same formula. Of those, 95 had a guest, and 183 were drawn at random. It gave no result on 2 more. Our DFT code's whole resistance differed from SIESTA's by a median 1.3%, and by at most 20%. In seven null tests, in which the guest was the host's own atom in a shaken supercell, the resistance came within 1.5% of the clean boundary's, and our margin for a real change is twice that. Without the refined run, what the guests add in the main method moved by a median 0.2% of the clean boundary's resistance, and by at most 3%, in 51 cells of 19 cases. A null test at copper's coherent twin was then 3.6% off, so without that run the margin is 7% at a boundary that reflects under a tenth.", "lab_check": "We found no usable measurement of what a known amount of an impurity adds to a boundary's resistance. On elemental metals' clean boundaries this method missed its lab check, as in earlier studies, since real polycrystals resisted up to several times as much.", "doubts": ["Some of these results are doubtful; see the notes after them."], "the_dilute_site": {"about": "In r²SCAN, PBEsol and RPBE, on r²SCAN's structures, scaled to each method's lattice, at a fixed length and at 0 K. A negative energy favours the boundary over the guest's lowest such site in the bulk. In 20 tests, twice the area moved such an energy by about 0.04 eV on average (3 to 6% of the mean size), and by 0.2 eV at most. The lab check above isn't of these energies.", "sort": "in place of Si", "distance_from_the_boundary's_plane_A": 3.09, "segregation_energy_eV": {"r²SCAN": -0.11, "PBEsol": -0.1, "RPBE": -0.12}}, "by_coverage": [{"guests_per_nm2": 0.99, "guests'_spacing_along_their_rows_and_between_those_A": [10.1, 10.0], "doubts": ["Some of these results are doubtful; see the notes after them."], "results": {"r²SCAN": {"specific_resistance_fOhm_m2": 2.04, "conductance_per_fOhm_m2": 0.2742, "perfect_crystal's_ballistic_conductance_per_fOhm_m2": 0.624, "percent_of_channels_reflected": 56.0, "program's_estimate_of_the_k_sum's_error_in_the_conductance_percent": 0.8}, "PBEsol": {"specific_resistance_fOhm_m2": 1.95, "conductance_per_fOhm_m2": 0.2828, "perfect_crystal's_ballistic_conductance_per_fOhm_m2": 0.632, "percent_of_channels_reflected": 55.3, "program's_estimate_of_the_k_sum's_error_in_the_conductance_percent": 0.7}, "LAK": {"specific_resistance_fOhm_m2": 2.15, "conductance_per_fOhm_m2": 0.2656, "perfect_crystal's_ballistic_conductance_per_fOhm_m2": 0.618, "percent_of_channels_reflected": 57.0, "program's_estimate_of_the_k_sum's_error_in_the_conductance_percent": 0.9}}, "clean_boundary's_specific_resistance_fOhm_m2": {"r²SCAN": 1.67, "PBEsol": 1.61, "LAK": 1.75}, "added_resistance_fOhm_m2": {"r²SCAN": 0.37, "PBEsol": 0.35, "LAK": 0.39}, "added_as_percent_of_the_clean": {"r²SCAN": 22, "PBEsol": 22, "LAK": 22}, "agreement": "All 3 methods with a value have it raise the resistance, by 22%.", "in_r²SCAN": {"guest's_neighbours_within_1.25_times_its_shortest_bonds_A": {"Ni": [2.47, 2.48, 2.48, 2.5, 2.5, 2.55], "Si": [2.51, 2.51, 2.67, 3.01]}, "widening_over_the_clean_boundary_A": -0.01, "grains'_slide_from_the_start_A": 0.0, "largest_change_in_a_distance_under_3.5_A_from_the_start_A": 0.01, "guest's_Bader_charge_e": 0.05}, "notes_on_the_results": {"doubts": ["In r²SCAN and PBEsol and LAK this cell or the clean one lacks the second, refined self-consistent run, so their difference is less sure."]}}, {"guests_per_nm2": 1.98, "guests'_spacing_along_their_rows_and_between_those_A": [6.7, 7.6], "doubts": ["Some of these results are doubtful; see the notes after them."], "results": {"r²SCAN": {"specific_resistance_fOhm_m2": 2.41, "conductance_per_fOhm_m2": 0.2494, "perfect_crystal's_ballistic_conductance_per_fOhm_m2": 0.625, "percent_of_channels_reflected": 60.1, "program's_estimate_of_the_k_sum's_error_in_the_conductance_percent": 0.8}, "PBEsol": {"specific_resistance_fOhm_m2": 2.28, "conductance_per_fOhm_m2": 0.2589, "perfect_crystal's_ballistic_conductance_per_fOhm_m2": 0.633, "percent_of_channels_reflected": 59.1, "program's_estimate_of_the_k_sum's_error_in_the_conductance_percent": 0.8}, "LAK": {"specific_resistance_fOhm_m2": 2.56, "conductance_per_fOhm_m2": 0.2396, "perfect_crystal's_ballistic_conductance_per_fOhm_m2": 0.619, "percent_of_channels_reflected": 61.3, "program's_estimate_of_the_k_sum's_error_in_the_conductance_percent": 0.8}}, "clean_boundary's_specific_resistance_fOhm_m2": {"r²SCAN": 1.67, "PBEsol": 1.61, "LAK": 1.75}, "added_resistance_fOhm_m2": {"r²SCAN": 0.73, "PBEsol": 0.68, "LAK": 0.81}, "added_as_percent_of_the_clean": {"r²SCAN": 44, "PBEsol": 42, "LAK": 46}, "agreement": "All 3 methods with a value have it raise the resistance, by 42% to 46%.", "in_r²SCAN": {"guest's_neighbours_within_1.25_times_its_shortest_bonds_A": {"Ni": [2.47, 2.49, 2.49, 2.5, 2.5, 2.58], "Si": [2.51, 2.51, 2.66, 3.02]}, "widening_over_the_clean_boundary_A": -0.02, "grains'_slide_from_the_start_A": 0.01, "largest_change_in_a_distance_under_3.5_A_from_the_start_A": 0.2, "guest's_Bader_charge_e": 0.05}, "notes_on_the_results": {"doubts": ["In r²SCAN and PBEsol and LAK this cell or the clean one lacks the second, refined self-consistent run, so their difference is less sure."]}}], "the_boundary": {"about": "In r²SCAN, for the clean boundary in the periodic bicrystal. A bond joins unlike atoms within 2.94 Å. An atom is disturbed if its neighbours lie, as a root mean square, over a tenth of the shortest bond from their places in either grain.", "lattice_constants_A": [5.111, 3.345, 5.569], "energy_J_m2": 0.573, "excess_volume_A3_per_A2": 0.15, "repeat's_area_A2": 50.6, "the_boundary's_plane_is": "a glide plane", "disturbed_atoms_per_nm2": 39.6, "net_bonds_missing_per_nm2": 7.9, "shortest_distances_A": {"bicrystal": {"Ni–Ni": 2.54, "Ni–Si": 2.23, "Si–Si": 2.62}, "bulk": {"Ni–Ni": 2.64, "Ni–Si": 2.26, "Si–Si": 2.65}}}, "structure_at_1.98_guests_per_nm2": {"guest's_place_among_the_atoms_between_counted_from_0": 29, "repeat_in_the_plane_A": [[6.6893, 0.0, 0.0], [0.0, 7.5588, 0.0]], "lower_crystal": {"fills_the_heights_below_A": 3.567, "vectors_A": [[3.3447, 0.0, 0.0], [0.0, 7.5588, 0.0], [0.0, -3.4559, 3.7655]], "atoms_A": [["Ni", -0.836, 4.378, 5.517], ["Ni", 0.836, 0.651, 5.459], ["Ni", 0.836, -0.575, 7.802], ["Ni", -0.836, 3.151, 7.86], ["Si", -0.836, 1.302, 3.881], ["Si", 0.836, 2.861, 6.3], ["Si", 0.836, 2.5, 9.438], ["Si", -0.836, 0.941, 7.019]]}, "atoms_between_A": [["Si", 5.853, 1.3, 3.886], ["Si", 2.508, 1.3, 3.886], ["Ni", 0.836, 2.88, 4.041], ["Ni", 4.181, 2.879, 4.034], ["Ni", 5.853, 6.605, 4.096], ["Ni", 2.508, 6.605, 4.096], ["Ni", 0.836, 0.665, 5.461], ["Ni", 4.181, 0.646, 5.458], ["Ni", 5.854, 4.376, 5.512], ["Ni", 2.508, 4.376, 5.512], ["Si", 0.836, 5.966, 5.675], ["Si", 4.181, 5.951, 5.675], ["Si", 0.836, 2.876, 6.315], ["Si", 4.181, 2.852, 6.297], ["Si", 5.856, 0.942, 7.046], ["Si", 2.506, 0.942, 7.046], ["Si", 5.873, 5.412, 7.657], ["Si", 2.49, 5.412, 7.657], ["Ni", 0.837, 6.984, 7.76], ["Ni", 4.181, 6.977, 7.778], ["Ni", 5.837, 3.151, 7.848], ["Ni", 2.526, 3.151, 7.848], ["Ni", 0.837, 4.704, 9.141], ["Ni", 4.181, 4.785, 9.198], ["Ni", 5.761, 0.971, 9.3], ["Ni", 2.602, 0.971, 9.301], ["Si", 0.837, 2.403, 9.437], ["Si", 4.181, 2.567, 9.52], ["Si", 4.182, 6.956, 10.034], ["Cu", 0.837, 7.042, 10.228], ["Si", 5.931, 5.172, 10.72], ["Si", 2.432, 5.172, 10.72], ["Ni", 0.837, 3.54, 11.393], ["Si", 5.839, 1.979, 11.48], ["Si", 2.525, 1.979, 11.48], ["Ni", 4.182, 3.657, 11.567], ["Ni", 2.797, 7.248, 11.761], ["Ni", 5.566, 7.248, 11.761], ["Si", 0.837, 6.989, 12.892], ["Ni", 2.19, 4.984, 12.981], ["Ni", 6.173, 4.984, 12.981], ["Si", 4.182, 6.052, 13.151], ["Si", 4.182, 2.408, 13.5], ["Si", 0.838, 3.13, 13.61], ["Ni", 6.137, 1.231, 13.675], ["Ni", 2.227, 1.231, 13.675], ["Ni", 5.721, 3.43, 15.015], ["Ni", 2.643, 3.43, 15.015], ["Ni", 4.183, 7.345, 15.078], ["Si", 2.509, 5.745, 15.145], ["Si", 5.856, 5.745, 15.145], ["Ni", 0.838, 7.303, 15.182], ["Si", 2.507, 1.26, 15.899], ["Si", 5.859, 1.261, 15.9], ["Si", 0.838, 3.198, 16.502], ["Si", 4.183, 3.166, 16.629], ["Si", 4.183, 6.271, 17.135], ["Si", 0.838, 6.276, 17.178], ["Ni", 5.864, 4.704, 17.33], ["Ni", 2.502, 4.704, 17.33], ["Ni", 4.183, 0.963, 17.452], ["Ni", 0.838, 0.998, 17.454], ["Ni", 2.514, 6.923, 18.761], ["Ni", 5.852, 6.923, 18.761], ["Ni", 0.838, 3.203, 18.816], ["Ni", 4.183, 3.205, 18.858], ["Si", 2.51, 1.623, 19.0], ["Si", 5.856, 1.623, 19.0], ["Si", 2.507, 4.719, 19.594], ["Si", 5.859, 4.719, 19.594], ["Si", 0.838, 6.644, 20.321], ["Si", 4.183, 6.64, 20.323], ["Si", 0.838, 2.18, 20.96], ["Si", 4.183, 2.174, 20.974], ["Ni", 5.856, 0.594, 21.118], ["Ni", 2.51, 0.594, 21.118], ["Ni", 0.838, 4.433, 21.164], ["Ni", 4.183, 4.431, 21.167], ["Ni", 5.857, 2.828, 22.539], ["Ni", 2.509, 2.828, 22.539], ["Ni", 0.839, 6.657, 22.591], ["Ni", 4.183, 6.656, 22.589], ["Si", 5.856, 5.08, 22.752], ["Si", 2.511, 5.08, 22.752]], "upper_crystal": {"fills_the_heights_above_A": 23.067, "vectors_A": [[-3.3447, 0.0, 0.0], [0.0, -7.5588, 0.0], [0.0, 3.4559, 3.7655]], "atoms_A": [["Ni", 7.528, 3.204, 18.832], ["Ni", 5.856, 6.93, 18.774], ["Ni", 5.856, 8.157, 21.117], ["Ni", 7.528, 4.43, 21.175], ["Si", 7.528, 6.279, 17.196], ["Si", 5.856, 4.72, 19.615], ["Si", 5.856, 5.081, 22.753], ["Si", 7.528, 6.64, 20.334]]}}, "notes_on_the_results": {"doubts": ["Few or none of the search's random starts led straight to this form, so a lower one may well exist."]}, "run_times": ["r²SCAN relaxation between two leads, in our DFT code (148 atoms): 13 s on one H200.", "r²SCAN relaxation of a bicrystal and its third vector, in our DFT code, 4 runs (112 to 224 atoms): 32 to 299 s each on 32 vCPUs (AMD EPYC, AMD EPYC 9755, Intel Xeon).", "r²SCAN relaxation between two leads, in our DFT code, 2 runs (148 to 296 atoms): 171 to 671 s each on 32 vCPUs (AMD EPYC, AMD EPYC 9755).", "r²SCAN transmission in our DFT code (424 atoms): 620 s on one H100.", "PBEsol transmission in our DFT code (424 atoms): 516 s on one H100.", "LAK transmission in our DFT code (424 atoms): 1,212 s on one H100.", "r²SCAN transmission in our DFT code, 2 runs (212 atoms): 3,014 to 3,469 s each on 32 vCPUs (AMD EPYC 9755, Intel Xeon).", "PBEsol transmission in our DFT code, 2 runs (212 atoms): 2,216 to 3,132 s each on 32 vCPUs (AMD EPYC 9755).", "LAK transmission in our DFT code, 2 runs (212 atoms): 4,368 to 7,466 s each on 32 vCPUs (AMD EPYC 9755)."]}